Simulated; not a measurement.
{"formula": "Ni5AlSb", "space_group": "P4/mmm", "property": "electric field gradients and quadrupole couplings", "method": {"name": "r²SCAN", "program": "our DFT code", "known_error": "In our tests on 74 crystals, 83 quadrupole couplings of various elements lay typically 10% from the measured ones, and within 25% four times in five, though small ones can be far off."}, "notes": ["The gradients are for atoms at rest. Vzz is the tensor's principal value of largest size. A coupling is the size of eQVzz/h, for the isotope's tabulated quadrupole moment Q (Stone, IAEA, INDC(NDS)-0833, 2021). A site's number counts its element's sites in the structure's order.", "Spin–orbit coupling is left out, which can move the gradients at and beside Sb. In our tests it moved some heavy elements' by next to nothing, and Bi's in Bi₂Se₃ by over half."], "caution": "Some of these results are doubtful; see the notes after them.", "structure": {"cell": {"a": 3.605, "c": 6.935}, "sites": [["Ni", "1a", 0, 0, 0], ["Ni", "4i", 0, 0.5, 0.2431], ["Al", "1c", 0.5, 0.5, 0], ["Sb", "1b", 0, 0, 0.5]], "relaxed_in": "r²SCAN", "starting_structure": "a calculated one from the Open Quantum Materials Database"}, "values": {"sites": {"Ni1": {"Vzz_1e21_V_per_m2": -3.03, "asymmetry": 0.0, "isotope": "61Ni", "quadrupole_coupling_size_MHz": 11.9, "highest_NQR_line_MHz": 5.94}, "Ni2": {"Vzz_1e21_V_per_m2": 3.3, "asymmetry": 0.41, "isotope": "61Ni", "quadrupole_coupling_size_MHz": 12.9, "highest_NQR_line_MHz": 6.63}, "Al": {"Vzz_1e21_V_per_m2": -0.73, "asymmetry": 0.0, "isotope": "27Al", "quadrupole_coupling_size_MHz": 2.6, "highest_NQR_line_MHz": 0.779}, "Sb": {"Vzz_1e21_V_per_m2": -6.92, "asymmetry": 0.0, "Vzz_axis": "along c", "isotope": "121Sb", "quadrupole_coupling_size_MHz": 90.9, "highest_NQR_line_MHz": 27.3}}}, "ground_state": {"method": "r²SCAN", "program": "our DFT code", "energy_above_hull_meV_per_atom": 49, "magnetic_order": "none"}, "notes_on_the_results": {"notes": ["By Löwdin's projections, Sb's p orbital along the axis of Vzz holds 1.27 electrons, and the two across it 1.21 each on average. These counts move charge from anions to cations, so they compare only between sites with like neighbours, and to about 0.03 electron. In our tests an imbalance of under 0.2 electron followed the gradient poorly.", "The gradient at Ni1 and Ni2 is less sure than the known error says. In our repeats of gradients over 0.3 × 10²¹ V/m² that passed our other checks, our DFT code's and VASP's sizes differed by over a quarter at 17 of 48 sites of Ni and 12 of 44 of Ir, against 4% of all others.", "At Ni1, Ni2 and Al, a coarser mesh of k-points may change the gradient by up to a quarter, or by 0.04 × 10²¹ V/m² where it is small."]}, "run_times": {"this_property": ["Our DFT code, r²SCAN single point with electric field gradients (7 atoms, 4,096 k-points): 13 s on 16 vCPUs (AMD EPYC).", "Our DFT code, r²SCAN single point with electric field gradients (7 atoms, 2,028 k-points): 25 s on 4 vCPUs (AMD EPYC).", "Our DFT code, r²SCAN single point (7 atoms, 968 k-points): 20 s on 4 vCPUs (AMD EPYC).", "Together these used 6.5 vCPU-minutes."]}}